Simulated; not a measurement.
{"formula": "Rb5P3O10", "space_group": "C2/c", "property": "electric field gradients and quadrupole couplings", "method": {"name": "r²SCAN", "program": "dft", "known_error": "In our tests on 74 crystals, 83 quadrupole couplings of various elements lay typically 10% from the measured ones, and within 25% four times in five, though small ones can be far off."}, "notes": ["The gradients are for atoms at rest. Vzz is the tensor's principal value of largest size. A coupling is the size of eQVzz/h, for the isotope's tabulated quadrupole moment Q (Stone, IAEA, INDC(NDS)-0833, 2021). A site's number counts its element's sites in the structure's order.", "The remaining notes are on the crystal's structure and ground state.", "The gap in r²SCAN is typically 20 to 30% too narrow, by our tests."], "caution": "Some of these results are doubtful; see the notes after them.", "values": {"sites": {"Rb1": {"Vzz_1e21_V_per_m2": 1.79, "asymmetry": 0.49, "Vzz_axis": "at 78° to its shortest bond (to O)", "isotope": "87Rb", "quadrupole_coupling_size_MHz": 5.78, "highest_NQR_line_MHz": 3.0}, "Rb2": {"Vzz_1e21_V_per_m2": 4.67, "asymmetry": 0.58, "Vzz_axis": "at 82° to its shortest bond (to O)", "isotope": "87Rb", "quadrupole_coupling_size_MHz": 15.1, "highest_NQR_line_MHz": 7.95}, "Rb3": {"Vzz_1e21_V_per_m2": -5.06, "asymmetry": 0.9, "Vzz_axis": "at 26° to its shortest bond (to O)", "isotope": "87Rb", "quadrupole_coupling_size_MHz": 16.3, "highest_NQR_line_MHz": 9.2}, "P1": {"Vzz_1e21_V_per_m2": -6.53, "asymmetry": 0.47}, "P2": {"Vzz_1e21_V_per_m2": 8.0, "asymmetry": 0.05}, "O1": {"Vzz_1e21_V_per_m2": 12.2, "asymmetry": 0.57, "isotope": "17O", "quadrupole_coupling_size_MHz": 7.57, "highest_NQR_line_MHz": 2.15}, "O2": {"Vzz_1e21_V_per_m2": 7.81, "asymmetry": 0.21, "isotope": "17O", "quadrupole_coupling_size_MHz": 4.83, "highest_NQR_line_MHz": 1.44}, "O3": {"Vzz_1e21_V_per_m2": 8.01, "asymmetry": 0.22, "isotope": "17O", "quadrupole_coupling_size_MHz": 4.96, "highest_NQR_line_MHz": 1.47}, "O4": {"Vzz_1e21_V_per_m2": 7.75, "asymmetry": 0.17, "isotope": "17O", "quadrupole_coupling_size_MHz": 4.8, "highest_NQR_line_MHz": 1.43}, "O5": {"Vzz_1e21_V_per_m2": 7.77, "asymmetry": 0.17, "isotope": "17O", "quadrupole_coupling_size_MHz": 4.81, "highest_NQR_line_MHz": 1.43}}}, "structure": {"cell": {"a": 11.012, "b": 6.235, "c": 19.744, "beta": 96.8}, "sites": [["Rb", "4c", 0.25, 0.25, 0], ["Rb", "8f", 0.1014, 0.2393, 0.5761], ["Rb", "8f", 0.1999, 0.1809, 0.8188], ["P", "4e", 0, 0.3966, 0.25], ["P", "8f", 0.0561, 0.272, 0.3929], ["O", "8f", 0.0509, 0.2279, 0.3084], ["O", "8f", 0.0742, 0.2518, 0.0902], ["O", "8f", 0.1026, 0.4774, 0.7261], ["O", "8f", 0.1114, 0.4932, 0.4051], ["O", "8f", 0.1384, 0.0917, 0.4228]], "relaxed_in": "r²SCAN", "starting_structure": "a guess, made by putting other elements into another crystal's structure, and relaxing or resizing it with learned potentials"}, "ground_state": {"method": "r²SCAN", "program": "dft", "energy_above_hull_meV_per_atom": 0, "magnetic_order": "none"}, "notes_on_the_results": {"notes": ["Where the asymmetry is near 1, Vzz's sign and axis say little."]}, "run_times": {"this_property": ["r²SCAN single point with electric field gradients (36 atoms, 60 k-points): 18 s on 16 vCPUs (Intel Xeon)."]}}